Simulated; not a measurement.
{"material": "amorphous Nb₀.₇Si₀.₃O₂.₃₅ on 4H-SiC", "family": "amorphous insulators on GaN and silicon carbide", "design": {"channel": "4H-SiC", "host": "Nb", "guest": "Si", "share": 0.3, "nitrogen": 0}, "what": "one periodic stack of amorphous Nb₀.₇Si₀.₃O₂.₃₅ and 4H-SiC(0001), with two interfaces", "formula": "Nb20C120H24O80Si129", "method": "Quenched from the melt with the learned potential PET-MAD, and partly relaxed in r²SCAN with the channel's inner planes held. The barriers use this stack's line-up, HSE06 edges for the channel, and dielectric-dependent PBE0 edges for the vibrating glass. The channel is two mirrored halves, whose backs are capped with hydrogen and face each other across a gap.", "check_against_measurements": {"summary": "Barriers for holes were compared with 18 photoemission values from three groups, mostly of simple oxides on GaN. A change of insulator within one group's values was 0.63 eV off, against 1.03 eV for predicting no change, but among the metal oxides alone it was hardly better than predicting no change. Barriers for electrons failed the same check (1.6 eV off, no better than no change), and oxynitrides, the interface's own dipole and the other properties are unchecked.", "properties": {"barrier for holes": {"bar": "missed, with an error in a change of 0.63 eV, where 0.5 was allowed and predicting no change gives 1.03", "least_change_taken_as_resolved": "0.65 eV"}}, "failed": {"barrier for electrons": "an error in a change of 1.63 eV, against a bar of 0.50 and 1.60 for predicting no change"}}, "known_limit": "Against 12 measured cases on GaN and SiC, ten of this method's conduction edges were within about 0.8 eV, as often high as low. MgO's was about 3 eV too low, and that of an oxide of Al and Ti 1.5 eV too high. So a change in the barrier for electrons between insulators was no better than predicting none.", "caveats": ["By our own rule, a cell is partly crystallised if its cations' strongest Bragg peak is over half a perfect crystal's. Glassy ones have 0.15 to 0.4 of it, and some lie between.", "The hybrid's gaps of these glasses can miss those of real films by about 2 eV either way. Silica's is 9.9 eV against a measured 8.9 (Afanas'ev and Stesmans, 2000), and MgO's barriers on GaN are 2.3 eV for holes and 0.1 for electrons, against a measured 1.2 and 2.8 (Supardan and colleagues, 2019)."], "quench_ps": 13.8, "partly_crystallised": false, "strongest_bragg_peak_of_the_cations": 0.352, "barriers_ev": {"electrons": -0.208, "holes": 2.784}, "r2scan_gap_at_one_k_point_ev": 1.713, "largest_force_left_ev_angstrom": 0.078, "structure_from_learned_potential": {"lattice_angstrom": [[9.228, 5.328, 0.0], [-9.228, 5.328, 0.0], [0.0, 0.0, 48.541]], "sites_fractional": [["Si", 0.0009, 0.5006, 0.5646], ["Si", 0.1658, 0.8346, 0.564], ["Si", 0.0017, 0.0009, 0.5639], ["Si", 0.1692, 0.3327, 0.5635], ["Si", 0.329, 0.6673, 0.5643], ["Si", 0.3356, 0.1685, 0.5631], ["Si", 0.5009, 0.4993, 0.5663], ["Si", 0.6624, 0.8292, 0.5639], ["Si", 0.5032, 0.9976, 0.5656], ["Si", 0.6668, 0.34, 0.5668], ["Si", 0.8372, 0.6721, 0.5657], ["Si", 0.8401, 0.1732, 0.5648], ["C", 0.1644, 0.668, 0.5513], ["C", 0.3363, 0.9997, 0.5525], ["C", 0.1671, 0.1662, 0.5508], ["C", 0.3349, 0.5021, 0.5524], ["C", 0.4978, 0.8318, 0.5509], ["C", 0.5012, 0.3348, 0.5514], ["C", 0.6685, 0.666, 0.5523], ["C", 0.833, 0.0006, 0.5527], ["C", 0.6686, 0.1701, 0.5537], ["C", 0.8349, 0.5034, 0.5528], ["C", 0.001, 0.8355, 0.551], ["C", 0.0042, 0.3367, 0.5508], ["Si", 0.166, 0.6667, 0.5126], ["Si", 0.3342, 0.9998, 0.513], ["Si", 0.1665, 0.1665, 0.5122], ["Si", 0.3339, 0.5006, 0.5131], ["Si", 0.4994, 0.8329, 0.5125], ["Si", 0.5007, 0.334, 0.5129], ["Si", 0.6669, 0.666, 0.5132], ["Si", 0.8332, 0.0001, 0.5131], ["Si", 0.6668, 0.1675, 0.5137], ["Si", 0.8332, 0.5006, 0.5134], ["Si", 0.9998, 0.8334, 0.5125], ["Si", 0.0007, 0.3341, 0.5124], ["C", 0.1667, 0.5, 0.4998], ["C", 0.3333, 0.8333, 0.4998], ["C", 0.1667, 1.0, 0.4998], ["C", 0.3333, 0.3333, 0.4998], ["C", 0.5, 0.6667, 0.4998], ["C", 0.5, 0.1667, 0.4998], ["C", 0.6667, 0.5, 0.4998], ["C", 0.8333, 0.8333, 0.4998], ["C", 0.6667, 1.0, 0.4998], ["C", 0.8333, 0.3333, 0.4998], ["C", 0.0, 0.6667, 0.4998], ["C", 0.0, 0.1667, 0.4998], ["Si", 0.1667, 0.5, 0.4608], ["Si", 0.3333, 0.8333, 0.4608], ["Si", 0.1667, 1.0, 0.4608], ["Si", 0.3333, 0.3333, 0.4608], ["Si", 0.5, 0.6667, 0.4608], ["Si", 0.5, 0.1667, 0.4608], ["Si", 0.6667, 0.5, 0.4608], ["Si", 0.8333, 0.8333, 0.4608], ["Si", 0.6667, 1.0, 0.4608], ["Si", 0.8333, 0.3333, 0.4608], ["Si", 0.0, 0.6667, 0.4608], ["Si", 0.0, 0.1667, 0.4608], ["C", 0.1667, 0.6667, 0.4478], ["C", 0.3333, 0.0, 0.4478], ["C", 0.1667, 0.1667, 0.4478], ["C", 0.3333, 0.5, 0.4478], ["C", 0.5, 0.8333, 0.4478], ["C", 0.5, 0.3333, 0.4478], ["C", 0.6667, 0.6667, 0.4478], ["C", 0.8333, 0.0, 0.4478], ["C", 0.6667, 0.1667, 0.4478], ["C", 0.8333, 0.5, 0.4478], ["C", 0.0, 0.8333, 0.4478], ["C", 0.0, 0.3333, 0.4478], ["Si", 0.1667, 0.6667, 0.4089], ["Si", 0.3333, 0.0, 0.4089], ["Si", 0.1667, 0.1667, 0.4089], ["Si", 0.3333, 0.5, 0.4089], ["Si", 0.5, 0.8333, 0.4089], ["Si", 0.5, 0.3333, 0.4089], ["Si", 0.6667, 0.6667, 0.4089], ["Si", 0.8333, 0.0, 0.4089], ["Si", 0.6667, 0.1667, 0.4089], ["Si", 0.8333, 0.5, 0.4089], ["Si", 0.0, 0.8333, 0.4089], ["Si", 0.0, 0.3333, 0.4089], ["C", 1.0, 0.5, 0.3961], ["C", 0.1667, 0.8333, 0.3961], ["C", 0.0, 0.0, 0.3961], ["C", 0.1667, 0.3333, 0.3961], ["C", 0.3333, 0.6667, 0.3961], ["C", 0.3333, 0.1667, 0.3961], ["C", 0.5, 0.5, 0.3961], ["C", 0.6667, 0.8333, 0.3961], ["C", 0.5, 1.0, 0.3961], ["C", 0.6667, 0.3333, 0.3961], ["C", 0.8333, 0.6667, 0.3961], ["C", 0.8333, 0.1667, 0.3961], ["Si", 1.0, 0.5, 0.3571], ["Si", 0.1667, 0.8333, 0.3571], ["Si", 0.0, 0.0, 0.3571], ["Si", 0.1667, 0.3333, 0.3571], ["Si", 0.3333, 0.6667, 0.3571], ["Si", 0.3333, 0.1667, 0.3571], ["Si", 0.5, 0.5, 0.3571], ["Si", 0.6667, 0.8333, 0.3571], ["Si", 0.5, 1.0, 0.3571], ["Si", 0.6667, 0.3333, 0.3571], ["Si", 0.8333, 0.6667, 0.3571], ["Si", 0.8333, 0.1667, 0.3571], ["C", 0.1667, 0.6667, 0.3441], ["C", 0.3333, 0.0, 0.3441], ["C", 0.1667, 0.1667, 0.3441], ["C", 0.3333, 0.5, 0.3441], ["C", 0.5, 0.8333, 0.3441], ["C", 0.5, 0.3333, 0.3441], ["C", 0.6667, 0.6667, 0.3441], ["C", 0.8333, 0.0, 0.3441], ["C", 0.6667, 0.1667, 0.3441], ["C", 0.8333, 0.5, 0.3441], ["C", 0.0, 0.8333, 0.3441], ["C", 0.0, 0.3333, 0.3441], ["H", 0.1667, 0.6667, 0.322], ["H", 0.3333, 0.0, 0.322], ["H", 0.1667, 0.1667, 0.322], ["H", 0.3333, 0.5, 0.322], ["H", 0.5, 0.8333, 0.322], ["H", 0.5, 0.3333, 0.322], ["H", 0.6667, 0.6667, 0.322], ["H", 0.8333, 0.0, 0.322], ["H", 0.6667, 0.1667, 0.322], ["H", 0.8333, 0.5, 0.322], ["H", 0.0, 0.8333, 0.322], ["H", 0.0, 0.3333, 0.322], ["Si", 0.0007, 0.5021, 0.0001], ["Si", 0.172, 0.8377, 0.998], ["Si", 0.0003, 0.0042, 0.9994], ["Si", 0.1663, 0.3369, 0.0009], ["Si", 0.3318, 0.6682, 0.0004], ["Si", 0.3373, 0.1763, 0.9982], ["Si", 0.4974, 0.4999, 0.004], ["Si", 0.6652, 0.826, 0.9983], ["Si", 0.4993, 0.0001, 0.9998], ["Si", 0.6687, 0.336, 0.0005], ["Si", 0.8296, 0.6658, 0.9994], ["Si", 0.8351, 0.1692, 0.0001], ["C", 0.1662, 0.6691, 0.013], ["C", 0.335, 0.006, 0.012], ["C", 0.1676, 0.1694, 0.0125], ["C", 0.33, 0.5023, 0.0144], ["C", 0.5015, 0.8332, 0.0121], ["C", 0.5026, 0.3343, 0.0139], ["C", 0.6671, 0.667, 0.0142], ["C", 0.8304, 0.9985, 0.0119], ["C", 0.6672, 0.1672, 0.0124], ["C", 0.8349, 0.5027, 0.0129], ["C", 0.0007, 0.8351, 0.0109], ["C", 0.9993, 0.3351, 0.0136], ["Si", 0.1665, 0.6672, 0.0517], ["Si", 0.3334, 0.0013, 0.0511], ["Si", 0.1669, 0.1668, 0.0515], ["Si", 0.3321, 0.5005, 0.0526], ["Si", 0.5006, 0.8332, 0.0514], ["Si", 0.5004, 0.3326, 0.0522], ["Si", 0.6674, 0.6675, 0.0523], ["Si", 0.8324, 0.9994, 0.0513], ["Si", 0.6666, 0.1666, 0.0516], ["Si", 0.8337, 0.5008, 0.0518], ["Si", 0.0004, 0.8337, 0.0509], ["Si", 0.9999, 0.3337, 0.0521], ["C", 0.1667, 0.5, 0.0647], ["C", 0.3333, 0.8333, 0.0647], ["C", 0.1667, 1.0, 0.0647], ["C", 0.3333, 0.3333, 0.0647], ["C", 0.5, 0.6667, 0.0647], ["C", 0.5, 0.1667, 0.0647], ["C", 0.6667, 0.5, 0.0647], ["C", 0.8333, 0.8333, 0.0647], ["C", 0.6667, 1.0, 0.0647], ["C", 0.8333, 0.3333, 0.0647], ["C", 0.0, 0.6667, 0.0647], ["C", 0.0, 0.1667, 0.0647], ["Si", 0.1667, 0.5, 0.1037], ["Si", 0.3333, 0.8333, 0.1037], ["Si", 0.1667, 1.0, 0.1037], ["Si", 0.3333, 0.3333, 0.1037], ["Si", 0.5, 0.6667, 0.1037], ["Si", 0.5, 0.1667, 0.1037], ["Si", 0.6667, 0.5, 0.1037], ["Si", 0.8333, 0.8333, 0.1037], ["Si", 0.6667, 1.0, 0.1037], ["Si", 0.8333, 0.3333, 0.1037], ["Si", 0.0, 0.6667, 0.1037], ["Si", 0.0, 0.1667, 0.1037], ["C", 0.1667, 0.6667, 0.1167], ["C", 0.3333, 0.0, 0.1167], ["C", 0.1667, 0.1667, 0.1167], ["C", 0.3333, 0.5, 0.1167], ["C", 0.5, 0.8333, 0.1167], ["C", 0.5, 0.3333, 0.1167], ["C", 0.6667, 0.6667, 0.1167], ["C", 0.8333, 0.0, 0.1167], ["C", 0.6667, 0.1667, 0.1167], ["C", 0.8333, 0.5, 0.1167], ["C", 0.0, 0.8333, 0.1167], ["C", 0.0, 0.3333, 0.1167], ["Si", 0.1667, 0.6667, 0.1556], ["Si", 0.3333, 0.0, 0.1556], ["Si", 0.1667, 0.1667, 0.1556], ["Si", 0.3333, 0.5, 0.1556], ["Si", 0.5, 0.8333, 0.1556], ["Si", 0.5, 0.3333, 0.1556], ["Si", 0.6667, 0.6667, 0.1556], ["Si", 0.8333, 0.0, 0.1556], ["Si", 0.6667, 0.1667, 0.1556], ["Si", 0.8333, 0.5, 0.1556], ["Si", 0.0, 0.8333, 0.1556], ["Si", 0.0, 0.3333, 0.1556], ["C", 1.0, 0.5, 0.1685], ["C", 0.1667, 0.8333, 0.1685], ["C", 0.0, 0.0, 0.1685], ["C", 0.1667, 0.3333, 0.1685], ["C", 0.3333, 0.6667, 0.1685], ["C", 0.3333, 0.1667, 0.1685], ["C", 0.5, 0.5, 0.1685], ["C", 0.6667, 0.8333, 0.1685], ["C", 0.5, 1.0, 0.1685], ["C", 0.6667, 0.3333, 0.1685], ["C", 0.8333, 0.6667, 0.1685], ["C", 0.8333, 0.1667, 0.1685], ["Si", 1.0, 0.5, 0.2075], ["Si", 0.1667, 0.8333, 0.2075], ["Si", 0.0, 0.0, 0.2075], ["Si", 0.1667, 0.3333, 0.2075], ["Si", 0.3333, 0.6667, 0.2075], ["Si", 0.3333, 0.1667, 0.2075], ["Si", 0.5, 0.5, 0.2075], ["Si", 0.6667, 0.8333, 0.2075], ["Si", 0.5, 1.0, 0.2075], ["Si", 0.6667, 0.3333, 0.2075], ["Si", 0.8333, 0.6667, 0.2075], ["Si", 0.8333, 0.1667, 0.2075], ["C", 0.1667, 0.6667, 0.2205], ["C", 0.3333, 0.0, 0.2205], ["C", 0.1667, 0.1667, 0.2205], ["C", 0.3333, 0.5, 0.2205], ["C", 0.5, 0.8333, 0.2205], ["C", 0.5, 0.3333, 0.2205], ["C", 0.6667, 0.6667, 0.2205], ["C", 0.8333, 0.0, 0.2205], ["C", 0.6667, 0.1667, 0.2205], ["C", 0.8333, 0.5, 0.2205], ["C", 0.0, 0.8333, 0.2205], ["C", 0.0, 0.3333, 0.2205], ["H", 0.1667, 0.6667, 0.2425], ["H", 0.3333, 0.0, 0.2425], ["H", 0.1667, 0.1667, 0.2425], ["H", 0.3333, 0.5, 0.2425], ["H", 0.5, 0.8333, 0.2425], ["H", 0.5, 0.3333, 0.2425], ["H", 0.6667, 0.6667, 0.2425], ["H", 0.8333, 0.0, 0.2425], ["H", 0.6667, 0.1667, 0.2425], ["H", 0.8333, 0.5, 0.2425], ["H", 0.0, 0.8333, 0.2425], ["H", 0.0, 0.3333, 0.2425], ["Nb", 0.7098, 0.0802, 0.7145], ["O", 0.863, 0.7026, 0.5996], ["O", 0.5163, 0.0318, 0.7269], ["O", 0.328, 0.1711, 0.5966], ["O", 0.7858, 0.7597, 0.6998], ["Nb", 0.016, 0.3488, 0.6223], ["O", 0.4784, 0.4946, 0.9715], ["O", 0.6817, 0.1715, 0.9216], ["O", 0.7565, 0.6277, 0.8753], ["Nb", 0.0212, 0.8541, 0.6221], ["O", 0.6844, 0.3404, 0.9667], ["O", 0.8096, 0.7944, 0.9201], ["O", 0.9498, 0.5688, 0.7043], ["O", 0.3116, 0.4882, 0.9229], ["O", 0.3838, 0.3329, 0.6447], ["O", 0.9645, 0.8392, 0.8496], ["O", 0.1509, 0.8361, 0.5982], ["O", 0.6627, 0.0579, 0.6792], ["O", 0.8945, 0.2894, 0.6524], ["O", 0.6439, 0.6541, 0.7469], ["O", 0.8735, 0.9004, 0.6515], ["Si", 0.5731, 0.8907, 0.6174], ["O", 0.5074, 0.975, 0.5992], ["O", 0.3217, 0.6697, 0.9663], ["Nb", 0.7842, 0.4675, 0.8692], ["O", 0.852, 0.1855, 0.9661], ["O", 0.5036, 0.9025, 0.9131], ["O", 0.0075, 0.4914, 0.5985], ["O", 0.3045, 0.1156, 0.8625], ["O", 0.7115, 0.0053, 0.6338], ["Nb", 0.5951, 0.4287, 0.6319], ["Si", 0.029, 0.7511, 0.8337], ["Nb", 0.991, 0.1584, 0.9397], ["O", 0.4081, 0.0904, 0.8052], ["Nb", 0.8532, 0.8357, 0.8819], ["O", 0.3502, 0.2123, 0.9653], ["Si", 0.8161, 0.7471, 0.6679], ["O", 0.1664, 0.3164, 0.5976], ["O", 0.1774, 0.1014, 0.7879], ["Nb", 0.4002, 0.3819, 0.9385], ["O", 0.6956, 0.9099, 0.7317], ["Nb", 0.2312, 0.5811, 0.7366], ["O", 0.9144, 0.8701, 0.7471], ["Nb", 0.1741, 0.5204, 0.9393], ["O", 0.3081, 0.6734, 0.5975], ["O", 0.818, 0.4566, 0.9096], ["Nb", 0.6858, 0.0564, 0.8883], ["O", 0.9689, 0.7398, 0.6614], ["Nb", 0.1184, 0.7084, 0.6842], ["O", 0.8062, 0.6559, 0.966], ["Nb", 0.5722, 0.4496, 0.7441], ["O", 0.4925, 0.9848, 0.9663], ["Si", 0.3361, 0.1308, 0.7787], ["O", 0.431, 0.2784, 0.9103], ["O", 0.2009, 0.7301, 0.6486], ["O", 0.5177, 0.0087, 0.8604], ["O", 0.1641, 0.3459, 0.967], ["Nb", 0.8567, 0.089, 0.6604], ["Si", 0.8857, 0.4519, 0.7302], ["O", 0.2132, 0.6061, 0.6982], ["Si", 0.7594, 0.8005, 0.731], ["O", 0.0006, 0.349, 0.9251], ["O", 0.2337, 0.8691, 0.7068], ["Nb", 0.9902, 0.9262, 0.7835], ["Si", 0.2909, 0.6655, 0.6308], ["O", 0.1723, 0.0185, 0.6413], ["O", 0.8947, 0.0938, 0.6977], ["O", 0.1787, 0.2119, 0.9233], ["O", 0.2962, 0.9775, 0.9165], ["O", 0.815, 0.282, 0.7227], ["O", 0.6384, 0.8162, 0.5971], ["O", 0.6673, 0.3636, 0.5998], ["O", 0.9996, 0.4947, 0.966], ["O", 0.6251, 0.3437, 0.8535], ["O", 0.1971, 0.8425, 0.9653], ["O", 0.8691, 0.9544, 0.8013], ["O", 0.9933, 0.0245, 0.9657], ["O", 0.0329, 0.4908, 0.7482], ["O", 0.327, 0.7786, 0.7481], ["O", 0.7626, 0.4681, 0.7466], ["O", 0.0485, 0.9787, 0.8941], ["O", 0.4582, 0.7747, 0.6396], ["Nb", 0.3751, 0.0194, 0.8416], ["O", 0.5024, 0.4916, 0.5991], ["O", 0.5879, 0.55, 0.928], ["Si", 0.3486, 0.9278, 0.7337], ["O", 0.6638, 0.7949, 0.9647], ["O", 0.6886, 0.6126, 0.6518], ["O", 0.5174, 0.3953, 0.7113], ["O", 0.2081, 0.8347, 0.8396], ["Nb", 0.2486, 0.1027, 0.9008], ["Nb", 0.8074, 0.338, 0.9383], ["O", 0.4471, 0.2937, 0.7692], ["O", 0.6278, 0.3233, 0.654], ["O", 0.7407, 0.9176, 0.8717], ["Nb", 0.3594, 0.866, 0.9378], ["O", 0.0527, 0.1918, 0.6422], ["O", 0.0153, 0.9987, 0.5984], ["O", 0.2068, 0.6805, 0.9201], ["O", 0.9485, 0.5839, 0.8443], ["O", 0.851, 0.0673, 0.9146], ["O", 0.874, 0.2017, 0.5976], ["Nb", 0.2283, 0.2029, 0.6257], ["O", 0.0132, 0.7759, 0.801], ["Si", 0.7072, 0.6926, 0.9449], ["O", 0.1975, 0.4972, 0.6391], ["O", 0.3245, 0.4919, 0.7452], ["O", 0.7888, 0.2289, 0.8729], ["O", 0.2961, 0.01, 0.7545]]}, "structure_after_r2scan": {"lattice_angstrom": [[9.228, 5.328, 0.0], [-9.228, 5.328, 0.0], [0.0, 0.0, 48.541]], "sites_fractional": [["Si", 0.9999, 0.4978, 0.5646], ["Si", 0.1657, 0.832, 0.5634], ["Si", 0.0013, 0.9981, 0.564], ["Si", 0.1675, 0.3301, 0.5635], ["Si", 0.3284, 0.6646, 0.5639], ["Si", 0.3349, 0.1667, 0.563], ["Si", 0.4998, 0.4972, 0.5661], ["Si", 0.6613, 0.828, 0.564], ["Si", 0.5013, 0.9954, 0.5652], ["Si", 0.6661, 0.3378, 0.5661], ["Si", 0.836, 0.6695, 0.5653], ["Si", 0.8381, 0.1704, 0.5644], ["C", 0.1638, 0.6654, 0.5512], ["C", 0.3353, 0.9984, 0.5523], ["C", 0.1664, 0.1642, 0.5508], ["C", 0.3336, 0.4996, 0.5523], ["C", 0.497, 0.8299, 0.5508], ["C", 0.5003, 0.3328, 0.5512], ["C", 0.6674, 0.6649, 0.5524], ["C", 0.8325, 0.9984, 0.5528], ["C", 0.6672, 0.1678, 0.5534], ["C", 0.8346, 0.5014, 0.5526], ["C", 0.0006, 0.8333, 0.5509], ["C", 0.003, 0.3343, 0.5507], ["Si", 0.1657, 0.6662, 0.5125], ["Si", 0.334, 0.9996, 0.5128], ["Si", 0.1663, 0.1662, 0.5123], ["Si", 0.3337, 0.5, 0.513], ["Si", 0.4992, 0.8325, 0.5125], ["Si", 0.5004, 0.3335, 0.5128], ["Si", 0.6667, 0.6659, 0.5132], ["Si", 0.8332, 0.9996, 0.5131], ["Si", 0.6665, 0.1671, 0.5135], ["Si", 0.8335, 0.5004, 0.5132], ["Si", 0.9997, 0.833, 0.5124], ["Si", 0.0007, 0.3339, 0.5124], ["C", 0.1667, 0.5, 0.4998], ["C", 0.3333, 0.8333, 0.4998], ["C", 0.1667, 1.0, 0.4998], ["C", 0.3333, 0.3333, 0.4998], ["C", 0.5, 0.6667, 0.4998], ["C", 0.5, 0.1667, 0.4998], ["C", 0.6667, 0.5, 0.4998], ["C", 0.8333, 0.8333, 0.4998], ["C", 0.6667, 1.0, 0.4998], ["C", 0.8333, 0.3333, 0.4998], ["C", 0.0, 0.6667, 0.4998], ["C", 0.0, 0.1667, 0.4998], ["Si", 0.1667, 0.5, 0.4608], ["Si", 0.3333, 0.8333, 0.4608], ["Si", 0.1667, 1.0, 0.4608], ["Si", 0.3333, 0.3333, 0.4608], ["Si", 0.5, 0.6667, 0.4608], ["Si", 0.5, 0.1667, 0.4608], ["Si", 0.6667, 0.5, 0.4608], ["Si", 0.8333, 0.8333, 0.4608], ["Si", 0.6667, 1.0, 0.4608], ["Si", 0.8333, 0.3333, 0.4608], ["Si", 0.0, 0.6667, 0.4608], ["Si", 0.0, 0.1667, 0.4608], ["C", 0.1667, 0.6667, 0.4478], ["C", 0.3333, 0.0, 0.4478], ["C", 0.1667, 0.1667, 0.4478], ["C", 0.3333, 0.5, 0.4478], ["C", 0.5, 0.8333, 0.4478], ["C", 0.5, 0.3333, 0.4478], ["C", 0.6667, 0.6667, 0.4478], ["C", 0.8333, 0.0, 0.4478], ["C", 0.6667, 0.1667, 0.4478], ["C", 0.8333, 0.5, 0.4478], ["C", 0.0, 0.8333, 0.4478], ["C", 0.0, 0.3333, 0.4478], ["Si", 0.1667, 0.6667, 0.4089], ["Si", 0.3333, 0.0, 0.4089], ["Si", 0.1667, 0.1667, 0.4089], ["Si", 0.3333, 0.5, 0.4089], ["Si", 0.5, 0.8333, 0.4089], ["Si", 0.5, 0.3333, 0.4089], ["Si", 0.6667, 0.6667, 0.4089], ["Si", 0.8333, 0.0, 0.4089], ["Si", 0.6667, 0.1667, 0.4089], ["Si", 0.8333, 0.5, 0.4089], ["Si", 0.0, 0.8333, 0.4089], ["Si", 0.0, 0.3333, 0.4089], ["C", 1.0, 0.5, 0.3961], ["C", 0.1667, 0.8333, 0.3961], ["C", 0.0, 0.0, 0.3961], ["C", 0.1667, 0.3333, 0.3961], ["C", 0.3333, 0.6667, 0.3961], ["C", 0.3333, 0.1667, 0.3961], ["C", 0.5, 0.5, 0.3961], ["C", 0.6667, 0.8333, 0.3961], ["C", 0.5, 1.0, 0.3961], ["C", 0.6667, 0.3333, 0.3961], ["C", 0.8333, 0.6667, 0.3961], ["C", 0.8333, 0.1667, 0.3961], ["Si", 1.0, 0.5, 0.3571], ["Si", 0.1667, 0.8333, 0.3571], ["Si", 0.0, 0.0, 0.3571], ["Si", 0.1667, 0.3333, 0.3571], ["Si", 0.3333, 0.6667, 0.3571], ["Si", 0.3333, 0.1667, 0.3571], ["Si", 0.5, 0.5, 0.3571], ["Si", 0.6667, 0.8333, 0.3571], ["Si", 0.5, 1.0, 0.3571], ["Si", 0.6667, 0.3333, 0.3571], ["Si", 0.8333, 0.6667, 0.3571], ["Si", 0.8333, 0.1667, 0.3571], ["C", 0.1667, 0.6667, 0.3441], ["C", 0.3333, 0.0, 0.3441], ["C", 0.1667, 0.1667, 0.3441], ["C", 0.3333, 0.5, 0.3441], ["C", 0.5, 0.8333, 0.3441], ["C", 0.5, 0.3333, 0.3441], ["C", 0.6667, 0.6667, 0.3441], ["C", 0.8333, 0.0, 0.3441], ["C", 0.6667, 0.1667, 0.3441], ["C", 0.8333, 0.5, 0.3441], ["C", 0.0, 0.8333, 0.3441], ["C", 0.0, 0.3333, 0.3441], ["H", 0.1667, 0.6667, 0.322], ["H", 0.3333, 0.0, 0.322], ["H", 0.1667, 0.1667, 0.322], ["H", 0.3333, 0.5, 0.322], ["H", 0.5, 0.8333, 0.322], ["H", 0.5, 0.3333, 0.322], ["H", 0.6667, 0.6667, 0.322], ["H", 0.8333, 0.0, 0.322], ["H", 0.6667, 0.1667, 0.322], ["H", 0.8333, 0.5, 0.322], ["H", 0.0, 0.8333, 0.322], ["H", 0.0, 0.3333, 0.322], ["Si", 0.9999, 0.5006, 0.0002], ["Si", 0.1705, 0.8364, 0.9982], ["Si", 0.9995, 0.0023, 0.9997], ["Si", 0.1654, 0.3352, 0.001], ["Si", 0.3313, 0.6672, 0.0006], ["Si", 0.3365, 0.175, 0.9984], ["Si", 0.4969, 0.4992, 0.0037], ["Si", 0.6646, 0.8246, 0.9984], ["Si", 0.4985, 0.9988, 0.9999], ["Si", 0.668, 0.3347, 0.0008], ["Si", 0.829, 0.6642, 0.9998], ["Si", 0.8344, 0.1677, 0.0003], ["C", 0.1656, 0.668, 0.0128], ["C", 0.3342, 0.0048, 0.012], ["C", 0.1669, 0.168, 0.0125], ["C", 0.3297, 0.5013, 0.0142], ["C", 0.5011, 0.8322, 0.012], ["C", 0.5021, 0.3338, 0.0137], ["C", 0.6663, 0.6656, 0.0142], ["C", 0.8298, 0.9972, 0.0118], ["C", 0.6663, 0.1658, 0.0124], ["C", 0.8344, 0.5014, 0.0129], ["C", 0.9999, 0.8338, 0.0109], ["C", 0.9988, 0.3339, 0.0136], ["Si", 0.1663, 0.6668, 0.0517], ["Si", 0.3333, 0.0012, 0.0512], ["Si", 0.1668, 0.1666, 0.0516], ["Si", 0.3319, 0.5003, 0.0525], ["Si", 0.5005, 0.8328, 0.0514], ["Si", 0.5004, 0.3326, 0.0522], ["Si", 0.667, 0.667, 0.0524], ["Si", 0.8321, 0.999, 0.0514], ["Si", 0.6664, 0.1662, 0.0517], ["Si", 0.8336, 0.5005, 0.0518], ["Si", 0.0003, 0.8334, 0.051], ["Si", 0.9999, 0.3335, 0.0521], ["C", 0.1667, 0.5, 0.0647], ["C", 0.3333, 0.8333, 0.0647], ["C", 0.1667, 1.0, 0.0647], ["C", 0.3333, 0.3333, 0.0647], ["C", 0.5, 0.6667, 0.0647], ["C", 0.5, 0.1667, 0.0647], ["C", 0.6667, 0.5, 0.0647], ["C", 0.8333, 0.8333, 0.0647], ["C", 0.6667, 1.0, 0.0647], ["C", 0.8333, 0.3333, 0.0647], ["C", 0.0, 0.6667, 0.0647], ["C", 0.0, 0.1667, 0.0647], ["Si", 0.1667, 0.5, 0.1037], ["Si", 0.3333, 0.8333, 0.1037], ["Si", 0.1667, 1.0, 0.1037], ["Si", 0.3333, 0.3333, 0.1037], ["Si", 0.5, 0.6667, 0.1037], ["Si", 0.5, 0.1667, 0.1037], ["Si", 0.6667, 0.5, 0.1037], ["Si", 0.8333, 0.8333, 0.1037], ["Si", 0.6667, 1.0, 0.1037], ["Si", 0.8333, 0.3333, 0.1037], ["Si", 0.0, 0.6667, 0.1037], ["Si", 0.0, 0.1667, 0.1037], ["C", 0.1667, 0.6667, 0.1167], ["C", 0.3333, 0.0, 0.1167], ["C", 0.1667, 0.1667, 0.1167], ["C", 0.3333, 0.5, 0.1167], ["C", 0.5, 0.8333, 0.1167], ["C", 0.5, 0.3333, 0.1167], ["C", 0.6667, 0.6667, 0.1167], ["C", 0.8333, 0.0, 0.1167], ["C", 0.6667, 0.1667, 0.1167], ["C", 0.8333, 0.5, 0.1167], ["C", 0.0, 0.8333, 0.1167], ["C", 0.0, 0.3333, 0.1167], ["Si", 0.1667, 0.6667, 0.1556], ["Si", 0.3333, 0.0, 0.1556], ["Si", 0.1667, 0.1667, 0.1556], ["Si", 0.3333, 0.5, 0.1556], ["Si", 0.5, 0.8333, 0.1556], ["Si", 0.5, 0.3333, 0.1556], ["Si", 0.6667, 0.6667, 0.1556], ["Si", 0.8333, 0.0, 0.1556], ["Si", 0.6667, 0.1667, 0.1556], ["Si", 0.8333, 0.5, 0.1556], ["Si", 0.0, 0.8333, 0.1556], ["Si", 0.0, 0.3333, 0.1556], ["C", 1.0, 0.5, 0.1685], ["C", 0.1667, 0.8333, 0.1685], ["C", 0.0, 0.0, 0.1685], ["C", 0.1667, 0.3333, 0.1685], ["C", 0.3333, 0.6667, 0.1685], ["C", 0.3333, 0.1667, 0.1685], ["C", 0.5, 0.5, 0.1685], ["C", 0.6667, 0.8333, 0.1685], ["C", 0.5, 1.0, 0.1685], ["C", 0.6667, 0.3333, 0.1685], ["C", 0.8333, 0.6667, 0.1685], ["C", 0.8333, 0.1667, 0.1685], ["Si", 1.0, 0.5, 0.2075], ["Si", 0.1667, 0.8333, 0.2075], ["Si", 0.0, 0.0, 0.2075], ["Si", 0.1667, 0.3333, 0.2075], ["Si", 0.3333, 0.6667, 0.2075], ["Si", 0.3333, 0.1667, 0.2075], ["Si", 0.5, 0.5, 0.2075], ["Si", 0.6667, 0.8333, 0.2075], ["Si", 0.5, 1.0, 0.2075], ["Si", 0.6667, 0.3333, 0.2075], ["Si", 0.8333, 0.6667, 0.2075], ["Si", 0.8333, 0.1667, 0.2075], ["C", 0.1667, 0.6667, 0.2205], ["C", 0.3333, 0.0, 0.2205], ["C", 0.1667, 0.1667, 0.2205], ["C", 0.3333, 0.5, 0.2205], ["C", 0.5, 0.8333, 0.2205], ["C", 0.5, 0.3333, 0.2205], ["C", 0.6667, 0.6667, 0.2205], ["C", 0.8333, 0.0, 0.2205], ["C", 0.6667, 0.1667, 0.2205], ["C", 0.8333, 0.5, 0.2205], ["C", 0.0, 0.8333, 0.2205], ["C", 0.0, 0.3333, 0.2205], ["H", 0.1667, 0.6667, 0.2425], ["H", 0.3333, 0.0, 0.2425], ["H", 0.1667, 0.1667, 0.2425], ["H", 0.3333, 0.5, 0.2425], ["H", 0.5, 0.8333, 0.2425], ["H", 0.5, 0.3333, 0.2425], ["H", 0.6667, 0.6667, 0.2425], ["H", 0.8333, 0.0, 0.2425], ["H", 0.6667, 0.1667, 0.2425], ["H", 0.8333, 0.5, 0.2425], ["H", 0.0, 0.8333, 0.2425], ["H", 0.0, 0.3333, 0.2425], ["Nb", 0.6972, 0.0459, 0.7147], ["O", 0.8624, 0.6988, 0.5993], ["O", 0.5005, 0.9869, 0.7272], ["O", 0.3282, 0.1697, 0.5967], ["O", 0.7794, 0.741, 0.6996], ["Nb", 0.0083, 0.3399, 0.6221], ["O", 0.4772, 0.4952, 0.9711], ["O", 0.6814, 0.1641, 0.9223], ["O", 0.752, 0.6227, 0.8757], ["Nb", 0.0225, 0.8432, 0.6216], ["O", 0.6824, 0.3364, 0.9668], ["O", 0.8076, 0.7885, 0.9205], ["O", 0.9371, 0.541, 0.7016], ["O", 0.3111, 0.4855, 0.9233], ["O", 0.3694, 0.3285, 0.6438], ["O", 0.964, 0.8304, 0.8503], ["O", 0.1528, 0.8303, 0.5979], ["O", 0.6434, 0.9889, 0.6804], ["O", 0.8876, 0.2766, 0.6527], ["O", 0.6332, 0.627, 0.7456], ["O", 0.8579, 0.8846, 0.6519], ["Si", 0.5695, 0.8906, 0.6173], ["O", 0.5018, 0.9714, 0.5987], ["O", 0.3208, 0.6684, 0.9661], ["Nb", 0.7777, 0.4619, 0.8708], ["O", 0.8504, 0.1826, 0.9662], ["O", 0.498, 0.8948, 0.9139], ["O", 0.0042, 0.4857, 0.5987], ["O", 0.3035, 0.1064, 0.8625], ["O", 0.7073, 0.0119, 0.633], ["Nb", 0.5819, 0.412, 0.6307], ["Si", 0.0273, 0.7382, 0.8356], ["Nb", 0.9918, 0.1551, 0.9404], ["O", 0.4033, 0.0698, 0.8054], ["Nb", 0.8534, 0.8307, 0.8828], ["O", 0.3496, 0.2107, 0.9653], ["Si", 0.8098, 0.731, 0.6676], ["O", 0.1597, 0.3101, 0.5976], ["O", 0.1726, 0.0797, 0.7868], ["Nb", 0.3985, 0.3781, 0.939], ["O", 0.7107, 0.8963, 0.7341], ["Nb", 0.2146, 0.5403, 0.7337], ["O", 0.914, 0.8301, 0.7468], ["Nb", 0.1718, 0.5169, 0.9395], ["O", 0.305, 0.6661, 0.5971], ["O", 0.8173, 0.4498, 0.9105], ["Nb", 0.6828, 0.0455, 0.8897], ["O", 0.9658, 0.7311, 0.661], ["Nb", 0.1089, 0.6854, 0.6832], ["O", 0.8058, 0.6521, 0.9663], ["Nb", 0.5652, 0.4226, 0.7422], ["O", 0.4908, 0.9836, 0.9663], ["Si", 0.3301, 0.1018, 0.7783], ["O", 0.4296, 0.2754, 0.9101], ["O", 0.1941, 0.7204, 0.6476], ["O", 0.5128, 0.995, 0.8611], ["O", 0.1622, 0.3418, 0.9669], ["Nb", 0.8502, 0.073, 0.6604], ["Si", 0.8688, 0.4193, 0.7269], ["O", 0.2031, 0.5821, 0.6959], ["Si", 0.7585, 0.7744, 0.7315], ["O", 0.0005, 0.3445, 0.9252], ["O", 0.22, 0.8396, 0.7073], ["Nb", 0.9901, 0.8992, 0.7829], ["Si", 0.288, 0.6575, 0.6302], ["O", 0.1654, 0.0081, 0.6416], ["O", 0.8941, 0.0957, 0.6976], ["O", 0.1772, 0.2078, 0.9232], ["O", 0.297, 0.9757, 0.9171], ["O", 0.778, 0.2517, 0.7178], ["O", 0.6364, 0.8162, 0.5973], ["O", 0.668, 0.3626, 0.5992], ["O", 0.9987, 0.4919, 0.966], ["O", 0.6214, 0.3375, 0.8543], ["O", 0.1941, 0.8404, 0.9653], ["O", 0.8637, 0.9256, 0.7989], ["O", 0.9929, 0.0206, 0.9658], ["O", 0.0136, 0.4413, 0.7435], ["O", 0.3044, 0.7333, 0.7473], ["O", 0.758, 0.4479, 0.7451], ["O", 0.049, 0.9734, 0.8945], ["O", 0.4543, 0.7704, 0.639], ["Nb", 0.3712, 0.0051, 0.8426], ["O", 0.4991, 0.4868, 0.5989], ["O", 0.5886, 0.5437, 0.9282], ["Si", 0.3329, 0.8877, 0.7345], ["O", 0.6627, 0.7916, 0.9647], ["O", 0.6877, 0.5904, 0.6521], ["O", 0.5192, 0.3722, 0.7091], ["O", 0.2055, 0.8193, 0.8414], ["Nb", 0.249, 0.0988, 0.901], ["Nb", 0.8064, 0.3313, 0.9394], ["O", 0.4404, 0.2595, 0.7661], ["O", 0.5892, 0.2843, 0.6508], ["O", 0.7401, 0.9111, 0.8723], ["Nb", 0.3547, 0.8594, 0.9391], ["O", 0.0411, 0.1766, 0.6412], ["O", 0.0182, 0.9931, 0.5984], ["O", 0.2001, 0.675, 0.9202], ["O", 0.9441, 0.5715, 0.8463], ["O", 0.8523, 0.0612, 0.9152], ["O", 0.8685, 0.1966, 0.5974], ["Nb", 0.2184, 0.1912, 0.6251], ["O", 0.0125, 0.755, 0.8024], ["Si", 0.7054, 0.6871, 0.9455], ["O", 0.1924, 0.4894, 0.6388], ["O", 0.3131, 0.4543, 0.7406], ["O", 0.7802, 0.2137, 0.8732], ["O", 0.2849, 0.9697, 0.7562]]}, "definitions": "The barrier for holes is the channel's valence edge less the insulator's, and that for electrons is the insulator's conduction edge less the channel's. By our own rule, the glass's valence edge passes over one filled level for every 20 anions, which in oxides usually puts it 0.2 to 0.7 eV under the highest, and with nitrogen can put it further. Its conduction edge passes over up to as many empty levels that are spread over fewer than ten atoms.", "run_times": ["r²SCAN and HSE06 on the channel's crystal (8 atoms): 8 s on 16 vCPUs (Intel Xeon).", "melt, quench and vibrations of the glass with PET-MAD, 6 runs (104 atoms): 1,826 to 2,383 s each on 4 vCPUs (AMD EPYC, Intel Xeon).", "r²SCAN relaxation of the glass in the DFT code, 6 runs (104 atoms): 190 to 416 s each on 16 vCPUs (AMD EPYC).", "levels of the glass in the DFT code, once with HSE06 and twice with dielectric-dependent PBE0, 6 runs (104 atoms): 345 to 528 s each on 16 vCPUs (AMD EPYC).", "melt and quench of the insulator on the channel with PET-MAD, 10 runs (277 atoms): 745 to 1,932 s each on 16 vCPUs (AMD EPYC, Intel Xeon).", "r²SCAN relaxation of the stack in the DFT code, 10 runs (373 atoms): 228 to 494 s each on 16 vCPUs (AMD EPYC, Intel Xeon)."]}